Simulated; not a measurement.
{"formula": "Ba2YHfO6", "space_group": "Fm-3m", "property": "band gap", "method": {"name": "HSE06, without phonons or spin–orbit coupling", "program": "dft", "known_error": "In our tests HSE06 and r²SCAN disagreed on which magnets are half-metals, as on Co₂MnSi and Co₂FeSi, and we have no test of one spin's gap against measurement."}, "notes": ["HSE06 exaggerates a metal's splitting of the spins, and can make a half-metal of one that really has no such gap, or no moments.", "The calculation keeps the crystal's symmetry, so it could miss a gap that needs orbitals or charges to order, or atoms to pair.", "The remaining notes are on the crystal's structure and ground state.", "r²SCAN can give a metal moments that are too large, or that the real one lacks, and can choose the wrong order."], "caution": "The crystal's structure or ground state is in some doubt; see the notes after the results.", "values": {"band_gap_eV": 0.0, "gap_of_one_spin_eV": 6.31, "sizes_of_the_largest_moments_within_atomic_spheres_μB": {"O": 0.18}}, "structure": {"cell": {"a": 8.597}, "sites": [["Ba", "8c", 0.25, 0.25, 0.25], ["Y", "4a", 0, 0, 0], ["Hf", "4b", 0.5, 0.5, 0.5], ["O", "24e", 0.2589, 0, 0]], "relaxed_in": "r²SCAN", "starting_structure": "a calculated one from the Alexandria database"}, "ground_state": {"method": "r²SCAN", "program": "dft", "energy_above_hull_meV_per_atom": 88, "band_gap_eV": 0.0, "band_gap_with_spin_orbit_eV": 0.0, "magnetic_order": "ferromagnetic"}, "notes_on_the_results": {"notes": ["It is a half-metal in HSE06: the majority spin has a gap of 6.31 eV, with the Fermi level about 0.6 eV above the gap's lower edge.", "In r²SCAN it is a half-metal too.", "The remaining notes are on the crystal's structure and ground state.", "The crystal's carriers and moments are those of holes in its anions' p bands. A functional without exact exchange spreads such holes too far, and so can a hybrid on the same symmetric structure. A real crystal would probably trap them, on single anions or in bonds between two, and not be a magnetic metal."]}, "run_times": {"this_property": ["HSE06 single point with band energies (10 atoms, 5×5×5 k-mesh, bands at 5 k-points, spin-polarised): 37 s on 16 vCPUs (AMD EPYC)."]}}